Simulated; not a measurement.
{"subject": "Diffusion of Be along the Σ5 (310)[001] symmetric tilt boundary of Ir (fcc)", "series": ["Solutes and the host's own atoms diffusing along the Σ5 (310)[001] symmetric tilt boundary of Ir (fcc), in which the moving element changes", "Diffusion of Be along grain boundaries of Ir (fcc), in which the boundary changes", "Diffusion of Be along the Σ5 (310)[001] symmetric tilt boundary of metals, in which the host changes"], "method": "Plane-wave PAW r²SCAN, at a cutoff of 570 eV, with no spin–orbit coupling, zero-point energy, tunnelling or entropy. The periodic cell has 176 sites and one defect, 9.8 Å from its images. Its size is fixed, as are the atoms at its second boundary, 13.8 Å away. The perfect crystal's cell has 108 sites, and meshes that are about as dense. A learned potential proposed the defect's forms and the hops between them, some of several atoms at once, within about 4.5 Å of the boundary. An optimiser of ours then relaxed on r²SCAN's forces the forms that might be lowest, and the forms and saddles of the lowest routes, aiming at 0.03 eV/Å, on 4 k-points and with a Gaussian smearing of 0.25 eV. Those runs had no spin. Hops in which atoms pass from site to site in a ring round the cell were left out. Each relaxed hop was traced from end to end, in steps that move no atom by more than about 1 Å, so a short one may have no points but its ends and its top. No frequencies were calculated. Each energy is a single point on 23 k-points, with a search for lower electronic states, extrapolated from a smearing of 0.15 eV. There the program solves a few k-points and interpolates to the rest, and the search's trials take a coarser mesh. The other methods are such single points on r²SCAN's deciding structures, on 23 k-points, scaled to their own volume of Ir: PBEsol (330 eV, lengths × 0.9959) and RPBE (330 eV, lengths × 1.011). Lengths, charges and moments are r²SCAN's. A route is a chain of hops that carries Be on without end, at least partly along the named direction, and its migration barrier is its highest point over that defect's lowest form. A guest and its vacancy or extra atom travel together, within about half the cell's width, so routes on which they part are left out. Each activation energy counts from the lowest state in its own cell, so where the boundary binds the mover it can have a higher one than the crystal and still carry more. An activation energy adds the cost of forming that defect from the lowest state of Be in the same cell, with the host's atoms taken from or given to the perfect crystal.", "known_errors": "In random cases without a gap, a second search, twice as hard and on another potential, changed the easiest direction's value by 0.03 eV on average (2% of the mean value), and by over 0.1 eV in 4 of 32, and the other direction's by 0.02 eV on average (1% of the mean value), and by over 0.1 eV in 3 of 32. In tests, mostly of metals' grain boundaries, a new search in a cell of about twice the area changed the easiest direction's value by 0.15 eV on average (8% of the mean value), and by over 0.1 eV in 7 of 12, and the other direction's by 0.13 eV on average (6% of the mean value), and by over 0.1 eV in 3 of 11. One ordered boundary or interface at 0 K isn't a real one, which is more disordered and has many routes.", "lab_check": "This sort missed its lab check, of activation energies in metals. Differences between guests in one metal were off by 0.41 eV, or 148% of their measured size. Differences between metals' self-diffusion were off by 0.50 eV, or 54% of their measured size. Most guests' measurements are of the triple product, which includes segregation, and were compared with the route's top over the guest in the perfect crystal. The median of three of our higher-energy boundaries stood for a polycrystal. Each was taken in its easiest direction, though a real polycrystal needs the harder ones too.", "clean_boundary": {"method": "r²SCAN", "crystal": "fcc", "sigma": 5, "disorientation_deg": 36.87, "energy_J_m2": 1.66, "excess_volume_A": 0.41, "work_of_separation_J_m2": 5.01, "roomiest_hole_radius_A": 2.13, "roomiest_hole_radius_in_the_bulk_A": 1.92, "repeat_in_coincidence_cells": 1, "found_by": "A search of 1,660 trials on interatomic potentials, ranked by the learned PET-MAD, varied the grains' slide, the boundary's number of atoms and its repeat, at the crystal's composition. r²SCAN relaxed the lowest candidates, and this is the lowest of those that ended soundly, or the simplest that ties with it."}, "in_the_perfect_crystal": [{"defect": "Be on a site", "searched": {"PET-MAD": {"starts": 5, "forms": 1}, "r²SCAN": {"forms": 1}}, "forms": [{"form": "A", "Be": {"neighbours_A": {"Ir": [2.68, 2.68, 2.68, 2.68, 2.69, 2.69, 2.69, 2.69, 2.69, 2.69, 2.69, 2.69]}, "next_atom_beyond_those_A": 3.82, "Voronoi_volume_A3": 13.7, "from_the_nearest_Ir_site_A": 0.0, "Bader_charge_e": 1.63}, "over_the_lowest_form_eV": {"r²SCAN": 0.0}}], "lowest_form_over_the_lowest_state_of_Be_here_eV": {"r²SCAN": 0.0, "PBEsol": 0.0, "RPBE": 0.0}}, {"defect": "Be in place of Ir, with one Ir vacancy", "searched": {"PET-MAD": {"starts": 20, "forms": 6, "paths": 10}, "r²SCAN": {"forms": 4, "paths": 2}}, "forms": [{"form": "A", "Be": {"neighbours_A": {"Ir": [2.58, 2.62, 2.62, 2.62, 2.62, 2.69, 2.69, 2.76, 2.76, 2.76, 2.76, 2.86]}, "next_atom_beyond_those_A": 3.72, "Voronoi_volume_A3": 13.8, "from_the_nearest_Ir_site_A": 0.15, "Bader_charge_e": 1.63}, "emptiest_Ir_site_before_it_was_emptied": {"neighbours_A": {"Ir": [2.72, 2.72, 2.72, 2.72, 2.72, 2.72, 2.72, 2.72, 2.72, 2.72, 2.72, 2.72]}, "next_atom_beyond_those_A": 3.84, "Voronoi_volume_A3": 14.2}, "nearest_atom_to_that_site_now_A": 2.68, "Be_to_that_A": 5.29, "over_the_lowest_form_eV": {"r²SCAN": 0.0}}, {"form": "B", "Be": {"neighbours_A": {"Ir": [2.66, 2.66, 2.66, 2.67, 2.67, 2.69, 2.69, 2.69, 2.69, 2.71, 2.74, 2.74]}, "next_atom_beyond_those_A": 3.81, "Voronoi_volume_A3": 13.7, "from_the_nearest_Ir_site_A": 0.03, "Bader_charge_e": 1.63}, "emptiest_Ir_site_before_it_was_emptied": {"neighbours_A": {"Ir": [2.72, 2.72, 2.72, 2.72, 2.72, 2.72, 2.72, 2.72, 2.72, 2.72, 2.72, 2.72]}, "next_atom_beyond_those_A": 3.84, "Voronoi_volume_A3": 14.2}, "nearest_atom_to_that_site_now_A": 2.67, "Be_to_that_A": 4.74, "over_the_lowest_form_eV": {"r²SCAN": 0.06}}, {"form": "C", "Be": {"neighbours_A": {"Ir": [2.65, 2.66, 2.66, 2.66, 2.66, 2.66, 2.71, 2.71, 2.71, 2.71, 2.73]}, "next_atom_beyond_those_A": 3.76, "Voronoi_volume_A3": 14.8, "from_the_nearest_Ir_site_A": 0.05, "Bader_charge_e": 1.61}, "emptiest_Ir_site_before_it_was_emptied": {"neighbours_A": {"Ir": [2.72, 2.72, 2.72, 2.72, 2.72, 2.72, 2.72, 2.72, 2.72, 2.72, 2.72, 2.72]}, "next_atom_beyond_those_A": 3.84, "Voronoi_volume_A3": 14.2}, "nearest_atom_to_that_site_now_A": 2.66, "Be_to_that_A": 2.67, "over_the_lowest_form_eV": {"r²SCAN": 0.21}}], "lowest_form_over_the_lowest_state_of_Be_here_eV": {"r²SCAN": 1.66, "PBEsol": 1.91, "RPBE": 1.57}, "main_hops": [{"hop": 1, "between_forms": ["C", "C"], "atoms_that_move_A": [["Be", 2.63]], "Be_at_the_top": {"neighbours_A": {"Ir": [2.33, 2.33, 2.33, 2.33]}, "next_atom_beyond_those_A": 2.98, "Voronoi_volume_A3": 16.7, "Bader_charge_e": 1.64}, "top_over_its_two_ends_eV": {"r²SCAN": [0.07, 0.07]}, "top_over_the_lowest_form_eV": {"r²SCAN": 0.28}}, {"hop": 2, "between_forms": ["C", "C"], "atoms_that_move_A": [["Ir", 2.63]], "Ir_at_the_top": {"neighbours_A": {"Be": [2.24], "Ir": [2.44, 2.54, 2.65, 2.65, 2.85]}, "next_atom_beyond_those_A": 3.15, "Voronoi_volume_A3": 17.5, "Bader_charge_e": -0.36}, "top_over_its_two_ends_eV": {"r²SCAN": [1.64, 1.64]}, "top_over_the_lowest_form_eV": {"r²SCAN": 1.85}}], "lowest_route_in_any_direction": {"hops_in_a_repeat": 4, "repeat_A": 2.72, "highest_hop": 2, "migration_barrier_eV": {"r²SCAN": 1.85, "PBEsol": 1.95, "RPBE": 1.72}}}, {"defect": "Be as an interstitial, or on a site beside an interstitial Ir atom", "not_calculated": "The learned potential put this defect's forms, and any routes that it found, over 1 eV above another's."}], "at_the_boundary": [{"defect": "Be on a site", "searched": {"PET-MAD": {"starts": 23, "forms": 7}, "r²SCAN": {"forms": 4}}, "forms": [{"form": "A", "Be": {"height_A": 1.91, "neighbours_A": {"Ir": [2.4, 2.52, 2.52, 2.52, 2.57, 2.58, 2.73, 2.74, 2.74, 2.74]}, "next_atom_beyond_those_A": 3.61, "Voronoi_volume_A3": 13.8, "from_the_nearest_Ir_site_A": 0.11, "Bader_charge_e": 1.62}, "over_the_lowest_form_eV": {"r²SCAN": 0.0}}], "lowest_form_over_the_lowest_state_of_Be_here_eV": {"r²SCAN": 0.54, "PBEsol": 0.56, "RPBE": 0.51}}, {"defect": "Be in place of Ir, with one Ir vacancy", "not_calculated": "The learned potential put this defect's forms, and any routes that it found, over 1 eV above another's."}, {"defect": "Be as an interstitial, or on a site beside an interstitial Ir atom", "searched": {"PET-MAD": {"starts": 139, "forms": 44, "paths": 566}, "r²SCAN": {"forms": 5, "paths": 3, "further_tops_looked_at": 6}}, "forms": [{"form": "A", "Be": {"height_A": 0.7, "neighbours_A": {"Ir": [2.16, 2.26, 2.28, 2.31, 2.31, 2.52, 2.52]}, "next_atom_beyond_those_A": 2.78, "Voronoi_volume_A3": 11.0, "from_the_nearest_Ir_site_A": 2.02, "Bader_charge_e": 1.62}, "over_the_lowest_form_eV": {"r²SCAN": 0.0}}, {"form": "B", "Be": {"height_A": 1.77, "neighbours_A": {"Ir": [2.12, 2.19, 2.37, 2.37, 2.57, 2.61, 2.61]}, "next_atom_beyond_those_A": 3.15, "Voronoi_volume_A3": 13.0, "from_the_nearest_Ir_site_A": 0.68, "Bader_charge_e": 1.61}, "Ir_atom_farthest_off_a_site": {"height_A": 0.23, "neighbours_A": {"Be": [2.12], "Ir": [2.55, 2.58, 2.58, 2.6, 2.6, 2.6, 2.7, 2.7]}, "next_atom_beyond_those_A": 3.13, "Voronoi_volume_A3": 13.1, "from_the_nearest_Ir_site_A": 1.48}, "Be_to_that_A": 2.12, "host_atoms_well_off_their_sites": 1, "over_the_lowest_form_eV": {"r²SCAN": 0.7}}, {"form": "C", "Be": {"height_A": 0.69, "neighbours_A": {"Ir": [2.09, 2.1, 2.15, 2.16, 2.27, 2.32, 2.63]}, "next_atom_beyond_those_A": 3.47, "Voronoi_volume_A3": 10.2, "from_the_nearest_Ir_site_A": 1.76, "Bader_charge_e": 1.6}, "over_the_lowest_form_eV": {"r²SCAN": 1.54}}, {"form": "D", "Be": {"height_A": 1.0, "neighbours_A": {"Ir": [2.15, 2.16, 2.16, 2.17, 2.18, 2.23]}, "next_atom_beyond_those_A": 2.96, "Voronoi_volume_A3": 11.0, "from_the_nearest_Ir_site_A": 1.74, "Bader_charge_e": 1.6}, "host_atoms_well_off_their_sites": 1, "over_the_lowest_form_eV": {"r²SCAN": 1.54}}], "lowest_form_over_the_lowest_state_of_Be_here_eV": {"r²SCAN": 0.0, "PBEsol": 0.0, "RPBE": 0.0}, "main_hops": [{"hop": 1, "between_forms": ["B", "D"], "atoms_that_move_A": [["Be", 1.9]], "Be_at_the_top": {"height_A": 1.2, "neighbours_A": {"Ir": [2.09, 2.11, 2.14, 2.28, 2.29, 2.5]}, "next_atom_beyond_those_A": 2.93, "Voronoi_volume_A3": 11.9, "Bader_charge_e": 1.61}, "top_over_its_two_ends_eV": {"r²SCAN": [0.88, 0.03]}, "top_over_the_lowest_form_eV": {"r²SCAN": 1.58}}, {"hop": 2, "between_forms": ["A", "A"], "atoms_that_move_A": [["Be", 3.35]], "Be_at_the_top": {"height_A": 0.52, "neighbours_A": {"Ir": [2.04, 2.04, 2.17, 2.18]}, "next_atom_beyond_those_A": 2.64, "Voronoi_volume_A3": 12.3, "Bader_charge_e": 1.61}, "top_over_its_two_ends_eV": {"r²SCAN": [1.72, 1.72]}, "top_over_the_lowest_form_eV": {"r²SCAN": 1.72}}, {"hop": 3, "between_forms": ["D", "C"], "atoms_that_move_A": [["Ir", 1.2]], "Ir_at_the_top": {"height_A": 0.43, "neighbours_A": {"Be": [2.16], "Ir": [2.56, 2.59, 2.82, 2.87, 2.94, 2.95]}, "next_atom_beyond_those_A": 2.99, "Voronoi_volume_A3": 16.3, "Bader_charge_e": -0.24}, "top_over_its_two_ends_eV": {"r²SCAN": [0.23, 0.23]}, "top_over_the_lowest_form_eV": {"r²SCAN": 1.77}}], "lowest_route_along_[001]": {"hops_in_a_repeat": 4, "repeat_A": {"[001]": 3.85, "[1-30]": 0.0}, "highest_hop": 3, "migration_barrier_eV": {"r²SCAN": 1.77, "PBEsol": 1.91, "RPBE": 1.67}}, "lowest_route_along_[1-30]": {"hops_in_a_repeat": 2, "repeat_A": {"[001]": 0.0, "[1-30]": 6.08}, "highest_hop": 2, "migration_barrier_eV": {"r²SCAN": 1.72, "PBEsol": 1.87, "RPBE": 1.65}}}], "result": {"in the perfect crystal": {"carried_in_r²SCAN_by": "Be in place of Ir, with one Ir vacancy", "activation_energy_eV": {"r²SCAN": 3.51, "PBEsol": 3.86, "RPBE": 3.29}}, "along [001]": {"carried_in_r²SCAN_by": "Be as an interstitial, or on a site beside an interstitial Ir atom", "activation_energy_eV": {"r²SCAN": 1.77, "PBEsol": 1.91, "RPBE": 1.67}}, "along [1-30]": {"carried_in_r²SCAN_by": "Be as an interstitial, or on a site beside an interstitial Ir atom", "activation_energy_eV": {"r²SCAN": 1.72, "PBEsol": 1.87, "RPBE": 1.65}}, "segregation_energy_eV_negative_if_bound": {"r²SCAN": -0.93, "PBEsol": -1.0, "RPBE": -0.89}, "easiest_top_over_the_lowest_state_in_the_perfect_crystal_eV": {"r²SCAN": 0.79, "PBEsol": 0.87, "RPBE": 0.76}, "easiest_direction_less_the_perfect_crystal_eV": {"r²SCAN": -1.79, "PBEsol": -1.99, "RPBE": -1.64}, "agreement": "The methods agree on the sign. In r²SCAN, PBEsol and RPBE the activation energy is lower along the boundary. They span 0.35 eV, or 18% of the largest.", "with_the_segregation_energy_counted": {"about": "That difference plus the segregation energy is the change in the activation energy of the flux of Be, while it's dilute and in equilibrium with the perfect crystal. A strongly bound one soon fills its sites, and then gains less.", "easiest_direction_less_the_perfect_crystal_eV": {"r²SCAN": -2.72, "PBEsol": -2.98, "RPBE": -2.53}, "agreement": "The methods agree on the sign. In r²SCAN, PBEsol and RPBE that flux has a lower activation energy along the boundary. They span 0.45 eV, or 15% of the largest."}, "log10_rates": {"about": "The common logarithm of (kT/h) exp(−E/kT), per second, with that activation energy as E. The prefactor is assumed, and entropies and correlation are left out, so it may be off by a few powers of ten.", "at_100_C": {"easiest direction": {"r²SCAN": -10.3, "PBEsol": -12.4, "RPBE": -9.4, "spread": 3.0}, "perfect crystal": {"r²SCAN": -34.5, "PBEsol": -39.2, "RPBE": -31.5, "spread": 7.7}}, "at_400_C": {"easiest direction": {"r²SCAN": 0.3, "PBEsol": -0.9, "RPBE": 0.8, "spread": 1.7}, "perfect crystal": {"r²SCAN": -13.1, "PBEsol": -15.8, "RPBE": -11.5, "spread": 4.3}}}}, "structures": {"of": "Be as an interstitial, or on a site beside an interstitial Ir atom, at the boundary, relaxed in r²SCAN", "cell_A": [[7.69, 6.0794, 0.0], [-7.69, 6.0794, 0.0], [0.0, 0.0, 27.5599]], "boundary_at_z_A": 13.78, "symbols": "Ir Ir Ir Ir Ir Ir Ir Ir Ir Ir Ir Ir Ir Ir Ir Ir Ir Ir Ir Ir Ir Ir Ir Ir Ir Ir Ir Ir Ir Ir Ir Ir Ir Ir Ir Ir Ir Ir Ir Ir Ir Ir Ir Ir Ir Ir Ir Ir Ir Ir Ir Ir Ir Ir Ir Ir Ir Ir Ir Ir Ir Ir Ir Ir Ir Ir Ir Ir Ir Ir Ir Ir Ir Ir Ir Ir Ir Ir Ir Ir Ir Ir Ir Ir Ir Ir Ir Ir Ir Ir Ir Ir Ir Ir Ir Ir Ir Ir Ir Ir Ir Ir Ir Ir Ir Ir Ir Ir Ir Ir Ir Ir Ir Ir Ir Ir Ir Ir Ir Ir Ir Ir Ir Ir Ir Ir Ir Ir Ir Ir Ir Ir Ir Ir Ir Ir Ir Ir Ir Ir Ir Ir Ir Ir Ir Ir Ir Ir Ir Ir Ir Ir Ir Ir Ir Ir Ir Ir Ir Ir Ir Ir Ir Ir Ir Ir Ir Ir Ir Ir Ir Ir Ir Ir Ir Ir Be", "lowest_form_A": [[-0.96, 8.61, 0.59], [-2.88, 6.67, 1.09], [-0.96, 10.94, 1.81], [-0.96, 7.9, 25.75], [-2.88, 9.71, 26.47], [-0.96, 11.64, 26.97], [2.88, 2.53, 0.59], [0.96, 0.59, 1.09], [2.88, 4.87, 1.81], [2.88, 1.83, 25.75], [0.96, 3.63, 26.47], [2.88, 5.57, 26.97], [2.88, 8.61, 0.59], [0.96, 6.67, 1.09], [2.88, 10.94, 1.81], [2.88, 7.9, 25.75], [0.96, 9.71, 26.47], [2.88, 11.64, 26.97], [6.73, 8.61, 0.59], [4.81, 6.67, 1.09], [6.73, 10.94, 1.81], [6.73, 7.9, 25.75], [4.81, 9.71, 26.47], [6.73, 11.64, 26.97], [-2.88, 9.1, 2.31], [-0.96, 7.31, 2.91], [-2.88, 11.54, 3.53], [-0.96, 9.72, 4.18], [-2.88, 7.91, 4.75], [-0.96, 12.16, 5.35], [-2.88, 10.35, 5.96], [-0.96, 8.51, 6.6], [-2.89, 6.72, 7.17], [-0.96, 10.96, 7.79], [-2.88, 9.15, 8.4], [-0.96, 7.31, 9.01], [-2.88, 11.58, 9.58], [-0.96, 9.77, 10.23], [-2.88, 7.92, 10.83], [-0.97, 6.13, 11.45], [-2.89, 10.36, 11.95], [-0.96, 8.55, 12.67], [-2.88, 6.62, 13.18], [-2.89, 9.6, 14.36], [-0.96, 11.53, 14.87], [-2.83, 7.25, 15.62], [-0.97, 9.1, 16.1], [-2.89, 10.9, 16.7], [-0.94, 6.67, 17.35], [-2.88, 8.49, 17.98], [-0.96, 10.3, 18.54], [-2.89, 6.06, 19.14], [-0.96, 7.88, 19.77], [-2.88, 9.72, 20.4], [-0.96, 11.52, 20.96], [-2.88, 7.28, 21.59], [-0.96, 9.1, 22.21], [-2.88, 10.93, 22.82], [-0.96, 6.67, 23.38], [-2.88, 8.48, 24.02], [-0.96, 10.34, 24.65], [-2.88, 12.13, 25.25], [0.96, 3.02, 2.31], [2.88, 1.23, 2.91], [0.96, 5.46, 3.53], [2.88, 3.64, 4.18], [0.96, 1.83, 4.75], [2.88, 6.09, 5.35], [0.96, 4.27, 5.96], [2.88, 2.43, 6.59], [0.96, 0.64, 7.17], [2.88, 4.89, 7.77], [0.96, 3.07, 8.4], [2.88, 1.23, 9.01], [0.96, 5.51, 9.58], [2.88, 3.72, 10.17], [0.95, 1.84, 10.83], [2.88, 0.03, 11.44], [0.96, 4.28, 11.95], [2.88, 2.51, 12.56], [0.95, 0.54, 13.18], [0.96, 3.52, 14.36], [2.88, 5.47, 14.86], [0.9, 1.17, 15.62], [2.88, 3.07, 16.15], [0.96, 4.82, 16.7], [2.88, 0.6, 17.34], [0.96, 2.41, 17.98], [2.88, 4.23, 18.58], [0.96, -0.02, 19.14], [2.88, 1.79, 19.77], [0.96, 3.64, 20.4], [2.88, 5.44, 20.98], [0.96, 1.2, 21.59], [2.88, 3.02, 22.21], [0.96, 4.85, 22.82], [2.88, 0.59, 23.38], [0.96, 2.4, 24.02], [2.88, 4.26, 24.65], [0.96, 6.05, 25.25], [0.96, 9.1, 2.31], [2.88, 7.31, 2.91], [0.96, 11.54, 3.54], [2.88, 9.72, 4.18], [0.96, 7.92, 4.75], [2.88, 12.16, 5.35], [0.96, 10.35, 5.97], [2.88, 8.51, 6.6], [0.96, 6.72, 7.16], [2.88, 10.95, 7.8], [0.96, 9.14, 8.42], [2.88, 7.31, 9.01], [0.96, 11.58, 9.59], [2.88, 9.77, 10.24], [0.96, 7.92, 10.86], [2.88, 6.12, 11.46], [0.96, 10.35, 11.98], [2.88, 8.54, 12.68], [0.96, 6.61, 13.19], [0.96, 9.58, 14.38], [2.88, 11.44, 14.85], [0.96, 7.25, 15.61], [2.88, 9.07, 16.13], [0.96, 10.89, 16.7], [2.88, 6.66, 17.34], [0.96, 8.49, 17.98], [2.88, 10.31, 18.54], [0.96, 6.05, 19.16], [2.88, 7.88, 19.77], [0.96, 9.72, 20.39], [2.88, 11.51, 20.96], [0.96, 7.28, 21.59], [2.88, 9.1, 22.21], [0.96, 10.93, 22.81], [2.88, 6.67, 23.38], [0.96, 8.48, 24.02], [2.88, 10.34, 24.65], [0.96, 12.13, 25.25], [4.81, 9.1, 2.31], [6.73, 7.31, 2.91], [4.8, 11.54, 3.54], [6.73, 9.72, 4.18], [4.8, 7.92, 4.75], [6.73, 12.16, 5.35], [4.8, 10.35, 5.97], [6.72, 8.51, 6.6], [4.8, 6.72, 7.16], [6.73, 10.96, 7.79], [4.8, 9.14, 8.42], [6.72, 7.31, 9.01], [4.8, 11.58, 9.59], [6.72, 9.77, 10.23], [4.8, 7.92, 10.86], [6.72, 6.13, 11.45], [4.8, 10.35, 11.98], [6.72, 8.55, 12.67], [4.8, 6.61, 13.19], [4.8, 9.58, 14.38], [6.72, 11.53, 14.87], [4.8, 7.25, 15.61], [6.73, 9.1, 16.1], [4.8, 10.89, 16.7], [6.7, 6.67, 17.36], [4.81, 8.49, 17.98], [6.72, 10.3, 18.54], [4.8, 6.06, 19.16], [6.73, 7.88, 19.77], [4.8, 9.72, 20.39], [6.73, 11.52, 20.96], [4.8, 7.28, 21.59], [6.73, 9.1, 22.21], [4.81, 10.93, 22.81], [6.73, 6.67, 23.38], [4.81, 8.48, 24.02], [6.73, 10.34, 24.65], [4.81, 12.13, 25.25], [2.88, 1.52, 14.48]], "top_of_the_easiest_route_A": [[-0.96, 8.61, 0.59], [-2.88, 6.67, 1.09], [-0.96, 10.94, 1.81], [-0.96, 7.9, 25.75], [-2.88, 9.71, 26.47], [-0.96, 11.64, 26.97], [2.88, 2.53, 0.59], [0.96, 0.59, 1.09], [2.88, 4.87, 1.81], [2.88, 1.83, 25.75], [0.96, 3.63, 26.47], [2.88, 5.57, 26.97], [2.88, 8.61, 0.59], [0.96, 6.67, 1.09], [2.88, 10.94, 1.81], [2.88, 7.9, 25.75], [0.96, 9.71, 26.47], [2.88, 11.64, 26.97], [6.73, 8.61, 0.59], [4.81, 6.67, 1.09], [6.73, 10.94, 1.81], [6.73, 7.9, 25.75], [4.81, 9.71, 26.47], [6.73, 11.64, 26.97], [-2.88, 9.1, 2.31], [-0.96, 7.31, 2.91], [-2.89, 11.54, 3.53], [-0.96, 9.73, 4.18], [-2.88, 7.92, 4.74], [-0.96, 12.17, 5.34], [-2.89, 10.35, 5.96], [-0.96, 8.52, 6.59], [-2.88, 6.72, 7.15], [-0.96, 10.96, 7.78], [-2.88, 9.15, 8.4], [-0.96, 7.31, 9.0], [-2.89, 11.58, 9.58], [-0.96, 9.78, 10.22], [-2.87, 7.93, 10.83], [-0.94, 6.13, 11.42], [-2.89, 10.35, 11.97], [-0.94, 8.58, 12.65], [-2.74, 6.64, 13.22], [-2.88, 9.57, 14.37], [-0.98, 11.52, 14.89], [-2.87, 7.24, 15.64], [-0.97, 9.1, 16.12], [-2.9, 10.89, 16.7], [-0.95, 6.66, 17.35], [-2.89, 8.49, 18.0], [-0.98, 10.29, 18.57], [-2.88, 6.06, 19.17], [-0.96, 7.87, 19.78], [-2.89, 9.71, 20.42], [-0.96, 11.51, 20.97], [-2.89, 7.28, 21.6], [-0.96, 9.1, 22.22], [-2.88, 10.93, 22.82], [-0.96, 6.66, 23.38], [-2.88, 8.48, 24.03], [-0.96, 10.33, 24.65], [-2.88, 12.13, 25.26], [0.96, 3.02, 2.31], [2.88, 1.23, 2.9], [0.96, 5.46, 3.53], [2.88, 3.65, 4.17], [0.96, 1.84, 4.74], [2.88, 6.09, 5.35], [0.96, 4.27, 5.96], [2.88, 2.45, 6.56], [0.96, 0.64, 7.15], [2.88, 4.87, 7.78], [0.95, 3.07, 8.4], [2.88, 1.28, 8.93], [0.97, 5.5, 9.58], [2.88, 3.69, 10.23], [0.94, 1.85, 10.83], [2.88, 0.03, 11.22], [0.96, 4.27, 11.97], [2.88, 2.47, 12.66], [0.82, 0.56, 13.22], [0.96, 3.49, 14.37], [2.88, 5.44, 14.86], [0.94, 1.16, 15.64], [2.88, 3.02, 16.1], [0.97, 4.81, 16.7], [2.88, 0.64, 17.4], [0.96, 2.41, 18.0], [2.88, 4.21, 18.56], [0.96, -0.02, 19.17], [2.88, 1.8, 19.81], [0.97, 3.63, 20.42], [2.88, 5.43, 20.98], [0.96, 1.2, 21.6], [2.88, 3.02, 22.23], [0.96, 4.85, 22.82], [2.88, 0.58, 23.39], [0.96, 2.4, 24.03], [2.88, 4.26, 24.66], [0.96, 6.05, 25.25], [0.96, 9.1, 2.31], [2.88, 7.31, 2.91], [0.96, 11.54, 3.53], [2.88, 9.72, 4.18], [0.96, 7.92, 4.75], [2.88, 12.17, 5.34], [0.96, 10.35, 5.96], [2.88, 8.51, 6.59], [0.96, 6.72, 7.16], [2.88, 10.96, 7.78], [0.96, 9.14, 8.4], [2.88, 7.3, 9.01], [0.95, 11.59, 9.56], [2.88, 9.75, 10.21], [0.97, 7.92, 10.85], [2.88, 6.12, 11.46], [0.96, 10.37, 11.96], [2.88, 8.54, 12.68], [0.96, 6.61, 13.19], [0.97, 9.6, 14.39], [2.88, 11.41, 15.2], [0.96, 7.25, 15.61], [2.88, 9.02, 16.14], [0.91, 10.88, 16.75], [2.88, 6.64, 17.35], [0.96, 8.47, 17.99], [2.88, 10.3, 18.57], [0.96, 6.04, 19.16], [2.88, 7.86, 19.77], [0.96, 9.71, 20.4], [2.88, 11.51, 20.98], [0.96, 7.28, 21.6], [2.88, 9.09, 22.21], [0.96, 10.93, 22.82], [2.88, 6.66, 23.38], [0.96, 8.48, 24.03], [2.88, 10.33, 24.65], [0.96, 12.13, 25.25], [4.81, 9.1, 2.31], [6.73, 7.31, 2.91], [4.8, 11.54, 3.53], [6.73, 9.73, 4.18], [4.81, 7.92, 4.75], [6.73, 12.17, 5.34], [4.81, 10.35, 5.96], [6.72, 8.52, 6.59], [4.8, 6.72, 7.16], [6.73, 10.96, 7.78], [4.8, 9.14, 8.4], [6.72, 7.31, 9.0], [4.82, 11.59, 9.56], [6.73, 9.78, 10.22], [4.79, 7.92, 10.85], [6.7, 6.13, 11.42], [4.8, 10.38, 11.97], [6.7, 8.58, 12.65], [4.8, 6.61, 13.19], [4.79, 9.6, 14.39], [6.74, 11.52, 14.89], [4.8, 7.25, 15.61], [6.73, 9.1, 16.12], [4.85, 10.88, 16.75], [6.71, 6.66, 17.35], [4.81, 8.47, 17.99], [6.74, 10.29, 18.57], [4.8, 6.04, 19.16], [6.73, 7.87, 19.78], [4.8, 9.71, 20.4], [6.73, 11.51, 20.97], [4.81, 7.28, 21.6], [6.73, 9.1, 22.22], [4.81, 10.93, 22.82], [6.73, 6.66, 23.38], [4.8, 8.48, 24.03], [6.73, 10.33, 24.65], [4.81, 12.13, 25.25], [2.89, -0.11, 13.26]]}, "run_times": ["search for forms and paths on the learned potential PET-MAD, 13 runs (107 to 177 atoms): 2 to 593 s each on 8 vCPUs (AMD EPYC, Intel Xeon).", "search for forms and paths on the learned potential PET-MAD, 2 runs (175 to 177 atoms): 8,694 to 10,502 s each on 16 vCPUs (AMD EPYC).", "force constants on the learned potential PET-MAD, from which DFT's optimiser starts, 6 runs (176 to 177 atoms): 65 to 295 s each on 8 vCPUs (AMD EPYC, Intel Xeon).", "r²SCAN relaxations of forms, paths and saddles in the DFT code, 8 runs (176 to 177 atoms): 21 to 107 s each on one H100.", "r²SCAN single point, with a search for lower electronic states, in the DFT code, 14 runs (107 to 177 atoms): 40 to 82 s each on one H100.", "PBEsol stresses of the perfect crystal, for its lattice, in the DFT code (1 atoms): 5 s on 16 vCPUs (AMD EPYC).", "PBEsol single point, with a search for lower electronic states, in the DFT code, 4 runs (176 to 177 atoms): 26 to 34 s each on one H100.", "RPBE stresses of the perfect crystal, for its lattice, in the DFT code (1 atoms): 5 s on 16 vCPUs (AMD EPYC).", "RPBE single point, with a search for lower electronic states, in the DFT code, 4 runs (176 to 177 atoms): 28 to 30 s each on one H100.", "r²SCAN single point, with a search for lower electronic states, in the DFT code, 2 runs (108 to 176 atoms): 49 to 62 s each on one H200.", "PBEsol single point, with a search for lower electronic states, in the DFT code (176 atoms): 26 s on one H200.", "RPBE single point, with a search for lower electronic states, in the DFT code (176 atoms): 26 s on one H200.", "r²SCAN relaxations of forms, paths and saddles in the DFT code, 6 runs (107 to 108 atoms): 399 to 1,130 s each on 8 vCPUs (AMD EPYC 9755).", "PBEsol single point, with a search for lower electronic states, in the DFT code, 5 runs (107 to 108 atoms): 218 to 355 s each on 8 vCPUs (AMD EPYC, AMD EPYC 9755).", "RPBE single point, with a search for lower electronic states, in the DFT code, 5 runs (107 to 108 atoms): 235 to 429 s each on 8 vCPUs (AMD EPYC, AMD EPYC 9755)."]}